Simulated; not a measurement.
{"formula": "ZrTi3Ru4", "space_group": "Pmmm", "property": "electric field gradients and quadrupole couplings", "method": {"name": "r²SCAN", "program": "dft", "known_error": "In our tests on 74 crystals, 83 quadrupole couplings of various elements lay typically 10% from the measured ones, and within 25% four times in five, though small ones can be far off."}, "notes": ["The gradients are for atoms at rest. Vzz is the tensor's principal value of largest size. A coupling is the size of eQVzz/h, for the isotope's tabulated quadrupole moment Q (Stone, IAEA, INDC(NDS)-0833, 2021). A site's number counts its element's sites in the structure's order."], "caution": "Some of these results are doubtful; see the notes after them.", "values": {"sites": {"Zr": {"Vzz_1e21_V_per_m2": 1.22, "asymmetry": 0.72, "isotope": "91Zr", "quadrupole_coupling_size_MHz": 5.21, "highest_NQR_line_MHz": 1.44}, "Ti1": {"Vzz_1e21_V_per_m2": -0.73, "asymmetry": 0.03, "Vzz_axis": "along c", "isotope": "49Ti", "quadrupole_coupling_size_MHz": 4.33, "highest_NQR_line_MHz": 0.928}, "Ti2": {"Vzz_1e21_V_per_m2": 0.09, "asymmetry": 0.39, "Vzz_axis": "along c", "isotope": "49Ti", "quadrupole_coupling_size_MHz": 0.563, "highest_NQR_line_MHz": 0.119}, "Ru1": {"Vzz_1e21_V_per_m2": 4.3, "asymmetry": 0.17, "isotope": "101Ru", "quadrupole_coupling_size_MHz": 47.8, "highest_NQR_line_MHz": 14.3}, "Ru2": {"Vzz_1e21_V_per_m2": 1.94, "asymmetry": 0.91, "isotope": "101Ru", "quadrupole_coupling_size_MHz": 21.5, "highest_NQR_line_MHz": 5.78}, "Ru3": {"Vzz_1e21_V_per_m2": 1.46, "asymmetry": 0.78, "isotope": "101Ru", "quadrupole_coupling_size_MHz": 16.2, "highest_NQR_line_MHz": 4.45}}}, "structure": {"cell": {"a": 3.12, "b": 4.413, "c": 8.811}, "sites": [["Zr", "1a", 0, 0, 0], ["Ti", "1c", 0, 0, 0.5], ["Ti", "2r", 0, 0.5, 0.2569], ["Ru", "1f", 0.5, 0.5, 0], ["Ru", "1h", 0.5, 0.5, 0.5], ["Ru", "2s", 0.5, 0, 0.2596]], "relaxed_in": "r²SCAN", "starting_structure": "a calculated one from the Alexandria database"}, "ground_state": {"method": "r²SCAN", "program": "dft", "energy_above_hull_meV_per_atom": 36, "magnetic_order": "none"}, "notes_on_the_results": {"notes": ["At Ti2, a coarser mesh of k-points changes the gradient by 36%.", "At Zr, Ru1, Ru2 and Ru3, a coarser mesh of k-points may change the gradient by up to a quarter, or by 0.04 × 10²¹ V/m² where it is small.", "Where the asymmetry is near 1, Vzz's sign and axis say little."]}, "run_times": {"this_property": ["r²SCAN single point with electric field gradients, 2 runs (8 atoms): 14 s (1,400 k-points) and 24 s (3,276 k-points) on 16 vCPUs (AMD EPYC)."]}}